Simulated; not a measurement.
{"formula": "IBr2", "space_group": "P-1", "property": "electric field gradients and quadrupole couplings", "method": {"name": "r²SCAN+rVV10", "program": "dft", "known_error": "In our tests on 74 crystals, 83 quadrupole couplings of various elements lay typically 10% from the measured ones, and within 25% four times in five, though small ones can be far off."}, "notes": ["The gradients are for atoms at rest. Vzz is the tensor's principal value of largest size. A coupling is the size of eQVzz/h, for the isotope's tabulated quadrupole moment Q (Stone, IAEA, INDC(NDS)-0833, 2021). A site's number counts its element's sites in the structure's order.", "Spin–orbit coupling is left out, which can move the gradients at and beside I. In our tests it moved some heavy elements' by next to nothing, and Bi's in Bi₂Se₃ by over half.", "The remaining notes are on the crystal's structure and ground state.", "With spin–orbit coupling a gap in r²SCAN+rVV10 is usually too narrow, so it needn't be nearer the real one than the gap without."], "caution": "The crystal's structure or ground state is in some doubt; see the notes after the results.", "structure": {"cell": {"a": 7.717, "b": 7.75, "c": 7.799, "alpha": 91.64, "beta": 106.91, "gamma": 99.9}, "sites": [["I", "2i", 0.0372, 0.4498, 0.2628], ["I", "2i", 0.4446, 0.7786, 0.1709], ["Br", "2i", 0.1116, 0.8754, 0.8547], ["Br", "2i", 0.22, 0.8033, 0.3927], ["Br", "2i", 0.3121, 0.3223, 0.5607], ["Br", "2i", 0.3749, 0.2673, 0.0558]], "relaxed_in": "r²SCAN+rVV10", "starting_structure": "a guess, made by putting other elements into another crystal's structure, and relaxing or resizing it with learned potentials"}, "values": {"sites": {"I1": {"Vzz_1e21_V_per_m2": 138, "asymmetry": 0.45, "isotope": "127I", "quadrupole_coupling_size_MHz": 2304, "highest_NQR_line_MHz": 666}, "I2": {"Vzz_1e21_V_per_m2": -138, "asymmetry": 0.45, "isotope": "127I", "quadrupole_coupling_size_MHz": 2300, "highest_NQR_line_MHz": 665}, "Br1": {"Vzz_1e21_V_per_m2": 61.0, "asymmetry": 0.37, "Vzz_axis": "towards a neighbouring I", "isotope": "79Br", "quadrupole_coupling_size_MHz": 456, "highest_NQR_line_MHz": 233}, "Br2": {"Vzz_1e21_V_per_m2": -36.7, "asymmetry": 0.29, "Vzz_axis": "at 90° to its shortest bond (to I)", "isotope": "79Br", "quadrupole_coupling_size_MHz": 274, "highest_NQR_line_MHz": 139}, "Br3": {"Vzz_1e21_V_per_m2": 91.1, "asymmetry": 0.05, "Vzz_axis": "towards a neighbouring I", "isotope": "79Br", "quadrupole_coupling_size_MHz": 680, "highest_NQR_line_MHz": 340}, "Br4": {"Vzz_1e21_V_per_m2": 64.3, "asymmetry": 0.05, "Vzz_axis": "towards a neighbouring I", "isotope": "79Br", "quadrupole_coupling_size_MHz": 480, "highest_NQR_line_MHz": 240}}}, "ground_state": {"method": "r²SCAN+rVV10", "program": "dft", "energy_above_hull_meV_per_atom": 5, "magnetic_order": "none"}, "notes_on_the_results": {"notes": ["By Löwdin's projections, Br1's p orbital along the axis of Vzz holds 1.37 electrons, and the two across it 1.92 each on average; Br3's p orbital along the axis of Vzz holds 1.21 electrons, and the two across it 1.97 each on average; Br4's p orbital along the axis of Vzz holds 1.37 electrons, and the two across it 1.95 each on average. These counts move charge from anions to cations, so they compare only between sites with like neighbours, and to about 0.03 electron. In our tests such counts followed large changes of a gradient, but not always those of about 10%.", "The remaining notes are on the crystal's structure and ground state.", "Learned potentials relaxed some other structures of this formula and put them higher, and DFT didn't calculate them, so one may still be lower.", "In our tests on crystals of molecules, so narrow a gap in r²SCAN+rVV10 was typically 25 to 40% narrower than HSE06's, which may itself be too narrow."]}, "run_times": {"this_property": ["r²SCAN+rVV10 single point with electric field gradients (12 atoms, 96 k-points): 20 s on 16 vCPUs (Intel Xeon).", "r²SCAN+rVV10 single point (12 atoms, 96 k-points): 25 s on 16 vCPUs (Intel Xeon).", "Together these used 12 vCPU-minutes."]}}